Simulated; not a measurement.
{"formula": "Pt2NiSn", "space_group": "P4/mmm", "property": "Bader charges", "method": {"name": "r²SCAN, with Bader's analysis of the density", "program": "our DFT code", "known_error": "In our tests on over 100 crystals, our DFT code's and VASP's mean charges of an element differed by 0.01 e in the median, and by about 0.3 e at most, in perchlorates, where our DFT code's match a calculation with all the electrons."}, "notes": ["A Bader charge is not an oxidation state: in a salt it's usually smaller, and in an alloy it also counts how the atoms share the space.", "Our own script averages the atoms' charges, and gives any maximum of the density on a bond between two like atoms of a non-metal or metalloid to those atoms.", "Electrons between the atoms, as in an electride, count as an atom's unless the density has a maximum there.", "The values leave out spin–orbit coupling."], "caution": "The crystal's structure or ground state is in some doubt; see the notes after the results.", "structure": {"cell": {"a": 3.947, "c": 3.898}, "sites": [["Pt", "2e", 0, 0.5, 0.5], ["Ni", "1a", 0, 0, 0], ["Sn", "1c", 0.5, 0.5, 0]], "relaxed_in": "r²SCAN", "starting_structure": "a calculated one from the Open Quantum Materials Database"}, "values": {"mean_charges_e": {"Pt": -0.65, "Ni": 0.22, "Sn": 1.08}, "mean_basin_volumes_Å3": {"Pt": 17.9, "Ni": 11.2, "Sn": 13.9}}, "ground_state": {"method": "r²SCAN", "program": "our DFT code", "energy_above_hull_meV_per_atom": 20, "magnetic_order": "antiferromagnetic"}, "notes_on_the_results": {"notes": ["The remaining notes are on the crystal's structure and ground state.", "Only some starts reach its moments, and DFT often gives such a metal moments that the real one lacks, so this one's may not be real."]}, "run_times": {"this_property": ["Our DFT code, r²SCAN single point with Bader charges (8 atoms, 12×12×12 k-mesh, spin-polarised): 44 s on 16 vCPUs (AMD EPYC)."]}}